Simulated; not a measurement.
{"formula": "AgNpBr5", "space_group": "C2/c", "property": "effective masses", "method": {"name": "r²SCAN+rVV10 without spin–orbit coupling or phonons, as the bare bands' conductivity masses, averaged over each edge's carriers at 300 K", "program": "The DFT code and BoltzTraP2 26.3.1"}, "notes": ["A carrier's mass is the harmonic mean over directions.", "The distance to the next band is the least at one k-point, among the states within 0.1 eV of the edge.", "The moments are held in their order, which a real crystal may have lost at 300 K. Another order, even of nearly the same energy, can halve or double a heavy mass.", "In reality an actinide's 5f bands are much changed by spin–orbit coupling and by correlation, which are left out, so the figures for any edge that is made of them are only a rough guide.", "Coordinates of k are in the reciprocal axes of the conventional cell.", "The remaining notes are on the crystal's structure and ground state.", "A partly filled 5f shell has several states in r²SCAN, and a calculation can end in one that is up to 0.1 eV per atom above the lowest, with another gap and another ranking of the magnetic orders.", "The ground state's moments on neptunium are the spins alone, without the orbital moments that spin–orbit coupling brings. The real moments on neptunium, and their order, may be quite different, or they may vanish.", "r²SCAN puts the filled 5f levels of neptunium too high and the empty ones too low, so the real gap may be much wider than r²SCAN's, as it was by 1.5 to 2 eV in our tests of three dioxides.", "r²SCAN+rVV10 can choose the wrong magnetic order, or give one to a crystal that really has none."], "caution": "Some of these results are doubtful; see the notes after them.", "values": {"electron_mass_mₑ": 18, "electron_masses_by_direction_mₑ": {"at 8° from [101]": 9.2, "along b": 28, "at 6° from [10−1]": 41}, "electron_density_of_states_mass_mₑ": 13, "effective_density_of_conduction_states_at_300_K_per_cm3": 1.2e+21, "conduction_bottom_at": "zone-boundary point k = (1, 0, −0.5)", "distance_to_the_next_conduction_band_of_its_spin_eV": 0.01, "hole_mass_mₑ": 5.4, "hole_masses_by_direction_mₑ": {"at 2° from the normal to the ab plane": 4.0, "along b": 5.9, "at 2° from a": 7.0}, "hole_density_of_states_mass_mₑ": 5.5, "effective_density_of_valence_states_at_300_K_per_cm3": 3.2e+20, "valence_top_at": "zone-boundary point k = (0.5, 0.5, 0)", "distance_to_the_next_valence_band_of_its_spin_eV": 0.04}, "structure": {"cell": {"a": 10.503, "b": 9.093, "c": 10.83, "beta": 116.43}, "sites": [["Ag", "4e", 0, 0.0937, 0.25], ["Np", "4c", 0.25, 0.25, 0], ["Br", "4e", 0, 0.6954, 0.25], ["Br", "8f", 0.1067, 0.3243, 0.1456], ["Br", "8f", 0.1873, 0.0432, 0.5035]], "relaxed_in": "r²SCAN+rVV10", "starting_structure": "a calculated one from the Alexandria database"}, "ground_state": {"method": "r²SCAN+rVV10", "program": "dft", "energy_above_hull_meV_per_atom": 46, "magnetic_order": "antiferromagnetic", "kind_of_order_is_decided_in_this_method": false}, "notes_on_the_results": {"notes": ["HSE06 puts the conduction bottom at zone-boundary point k = (0.5, 0.5, 0), so the electrons' masses may differ from these.", "The gap of these bands, 1.26 eV, is well under HSE06's, 2.39, so their edges may be other states than the real ones, or have other shapes.", "The remaining notes are on the crystal's structure and ground state.", "The crystal's relaxation moved far from the starting structure.", "The magnetic order is undecided, since the lowest states are too close to rank with confidence.", "The gap depends on the order: in r²SCAN+rVV10 and on the same k-points, another state, with a net moment of 3.0 μB per formula unit, has a gap that is 0.17 eV narrower."], "on_the_method": {"known_error": "We have no test on magnets or on bands as narrow as its electrons' and holes', whose masses depend strongly on the functional, and whose real carriers often hop as small polarons."}}, "run_times": {"this_property": ["r²SCAN+rVV10 single point with band energies, 5 runs (14 atoms, 98 k-points, spin-polarised): from 3.2 min (bands at 68 k-points) to 4.7 min (bands at 320 k-points) on 16 vCPUs (Intel Xeon), summing to 19 min.", "BoltzTraP2, band interpolation and Boltzmann transport (14 atoms, 18 bands, 530 irreducible k-points): 9 s on 4 vCPUs (AMD EPYC).", "Together these used 5.2 vCPU-hours."]}}